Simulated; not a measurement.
{"formula": "V2AuSn", "space_group": "I4/mmm", "property": "Mössbauer parameters", "of": {"nucleus": "197Au"}, "method": {"name": "r²SCAN", "program": "dft", "known_error": "Those of linear gold(I) were 11 to 38% too small, and those of square-planar gold(III) up to 1.9 mm/s off, most of all where the measured one is near zero. These runs use the DFT code's usual PAW data, as the ground state did."}, "notes": ["The hyperfine field rests on the calculated magnetic order, leaves out its orbital and dipolar parts, which can be as large, and isn't given as a value. It has hardly been tested at this nucleus, and may be several times off.", "Spin–orbit coupling is left out, which can move the gradients at and beside Au and Sn. In our tests it moved some heavy elements' by next to nothing, and Bi's in Bi₂Se₃ by over half.", "The gradients are those of the magnetic state, whose order, uneven filling of the orbitals or slight distortion can give a site a gradient or an asymmetry that the structure's symmetry forbids.", "The line was fitted to shifts from −1.47 to +2.45 mm/s, so one outside that range may be further off.", "The remaining notes are on the crystal's structure and ground state.", "r²SCAN can give a metal moments that are too large, or that the real one lacks, and can choose the wrong order.", "r²SCAN's large moments on V made several metals' volumes over 5% too large in our tests."], "structure": {"cell": {"a": 4.013, "c": 8.379}, "sites": [["V", "4d", 0, 0.5, 0.25], ["Au", "2a", 0, 0, 0], ["Sn", "2b", 0, 0, 0.5]], "relaxed_in": "r²SCAN", "starting_structure": "a calculated one from the Alexandria database"}, "values": {"sites": {"Au": {"isomer_shift_mm_per_s": null, "quadrupole_splitting_mm_per_s": -2.44, "Vzz_1e21_V_per_m2": -23.0, "asymmetry": 0, "Vzz_axis": "along c", "contact_hyperfine_field_T": null}}}, "ground_state": {"method": "r²SCAN", "program": "dft", "energy_above_hull_meV_per_atom": 0, "magnetic_order": "antiferromagnetic"}, "notes_on_the_results": {"notes": ["The parameters are for atoms at rest. Velocities are for the γ ray of 77.3 keV. The splitting has the sign of eQVzz, for the ground level's tabulated quadrupole moment Q of +547 mb (Stone, IAEA, INDC(NDS)-0833, 2021).", "At Au the isomer shift comes out as +3.28 mm/s.", "At Au the calculation gives a contact hyperfine field of zero.", "By Löwdin's projections in the DFT code, Au's d orbitals hold 9.58 electrons, and dxy + dx²−y² − (dxz + dyz)/2 − dz² is 0.00, with z along the axis of Vzz. These counts move charge from anions to cations, so they compare only between sites with like neighbours, and to about 0.03 electron. A positive imbalance makes Vzz more positive, but uneven p orbitals, which aren't counted, often outweigh it.", "The isomer shift is against a source in Pt, from the density at the nucleus by a straight line that is fitted to the measured shifts of 12 sites. It misses those by nearly a fifth of their range, so the shift isn't given as a value."]}, "run_times": {"this_property": ["r²SCAN single point with electric field gradients (4 atoms, 16,000 k-points, spin-polarised): 2.6 min on 16 vCPUs (Intel Xeon).", "r²SCAN single point with electric field gradients on a coarser k-mesh as a check (4 atoms, 6,400 k-points, spin-polarised): 3.7 min on 4 vCPUs (Intel Xeon).", "r²SCAN single point (4 atoms, 3,200 k-points, spin-polarised): 2.6 min on 4 vCPUs (Intel Xeon).", "Together these used 66 vCPU-minutes."]}}